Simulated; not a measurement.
{"formula": "Rb2NaAlF6", "space_group": "Fm-3m", "property": "Seebeck coefficient against doping and temperature", "of": {"carriers": "holes"}, "method": {"name": "Boltzmann equation at a constant relaxation time, on HSE06's bands with spin–orbit coupling, as our own script fitted them to its levels and r²SCAN's", "program": "The DFT code and BoltzTraP2 26.3.1", "known_error": "In our only tests with gaps over 1 eV in r²SCAN, on three oxides and TiCoSb, whose gaps reach 2.2 eV, it fell short of all 14 measured coefficients, typically by a third."}, "notes": ["BoltzTraP2 interpolated the bands from 37 k-points that symmetry leaves distinct, and misses further points near the edges by about 1 meV.", "Each mass is that of one parabolic band with as many holes and the same conductivity or Seebeck coefficient.", "While one sign of carrier conducts, the coefficient depends on how the relaxation time changes with energy, and not on its length. The second set of values has scattering in proportion to the density of states, which in doped crystals missed measurements by more, nearly always falling short, and sometimes had the wrong sign.", "Doping only moves the Fermi level in the static crystal's bands, which is crude at 10²¹ per cm³. Phonon drag and polarons are left out, and whether the crystal can be so doped or so heated isn't calculated.", "The remaining notes are on the crystal's structure and ground state.", "The gap of a halide in r²SCAN is typically 25 to 35% too narrow, by our tests."], "caution": "Some of these results are doubtful; see the notes after them.", "values": {"net_doping_per_cm3": [1e+18, 1e+19, 1e+20, 1e+21], "seebeck_coefficient_microvolt_per_K": {"300 K": [837, 638, 440, 243], "600 K": [886, 688, 490, 291], "900 K": [911, 712, 514, 315]}, "seebeck_coefficient_with_scattering_by_density_of_states_microvolt_per_K": {"300 K": [792, 594, 397, 207], "600 K": [868, 670, 472, 274], "900 K": [907, 708, 510, 312]}, "conductivity_over_relaxation_time_1e18_per_ohm_m_s": {"300 K": [0.0039, 0.039, 0.39, 3.8], "600 K": [0.0027, 0.027, 0.27, 2.6], "900 K": [0.002, 0.02, 0.2, 1.9]}, "fermi_level_below_the_valence_band_top_eV": {"300 K": [-0.19, -0.13, -0.07, -0.01], "600 K": [-0.44, -0.32, -0.2, -0.08], "900 K": [-0.7, -0.52, -0.34, -0.16]}, "conductivity_mass_in_electron_masses": {"300 K": [7.3, 7.3, 7.3, 7.5], "600 K": [11, 11, 11, 11], "900 K": [14, 14, 14, 14]}, "seebeck_mass_in_electron_masses": {"300 K": [14, 14, 14, 14], "600 K": [10, 10, 10, 10], "900 K": [8.4, 8.4, 8.4, 8.2]}, "highest_power_factor_over_relaxation_time_1e10_W_per_m_K2_s": {"300 K": 22, "600 K": 22, "900 K": 19}, "doping_at_that_power_factor_per_cm3": {"300 K": 1e+21, "600 K": 1e+21, "900 K": 1e+21}, "seebeck_coefficient_at_that_power_factor_microvolt_per_K": {"300 K": 243, "600 K": 291, "900 K": 315}, "gap_of_these_bands_eV": 9.45}, "structure": {"cell": {"a": 8.271}, "sites": [["Rb", "8c", 0.25, 0.25, 0.25], ["Na", "4a", 0, 0, 0], ["Al", "4b", 0.5, 0.5, 0.5], ["F", "24e", 0.2794, 0, 0]], "relaxed_in": "r²SCAN", "starting_structure": "a calculated one from the Materials Project"}, "ground_state": {"method": "r²SCAN", "program": "dft", "energy_above_hull_meV_per_atom": 0, "magnetic_order": "none"}, "notes_on_the_results": {"notes": ["The holes are so heavy that they may hop rather than move in bands, which the calculation assumes.", "The bands are r²SCAN's, corrected by a fit to HSE06's own levels at 38 k-points. Near the edges the fit misses a point that is left out of it by about 1 meV, on average.", "The bands have a gap of 9.45 eV, against a gap of 8.14 eV in r²SCAN with spin–orbit coupling.", "Within 0.3 eV of their top, the valence bands have maxima at Γ (one valley, shared by 2 bands) and at Γ (one valley, 0.04 eV lower).", "The highest power factor is sought among the dopings of 10¹⁷ to 10²¹ per cm³ that give the coefficient the carriers' own sign, and leave the Fermi level within 0.5 eV of the gap. At 300, 600 and 900 K it is still rising at one of those limits."]}, "run_times": {"this_property": ["r²SCAN+SOC single point with band energies, 3 runs (10 atoms, 4×4×4 k-mesh): from 8 s (bands at 8 k-points) to 15 s (bands at 7 k-points) on 4 vCPUs (AMD EPYC), summing to 35 s.", "r²SCAN+SOC single point with band energies (10 atoms, 4×4×4 k-mesh, bands at 38 k-points): 10 s on 16 vCPUs (AMD EPYC).", "Gaussian-process model of a hybrid's correction to the bands, 3 runs: 1 to 3 s each on 4 vCPUs (Intel Xeon), summing to 5 s.", "HSE06+SOC single point with band energies, 2 runs (10 atoms, 4×4×4 k-mesh, light settings): 42 s (bands at 18 k-points) and 44 s (bands at 12 k-points) on 16 vCPUs (AMD EPYC).", "BoltzTraP2, band interpolation and Boltzmann transport (10 atoms, 10 bands, 37 irreducible k-points): 7 s on 4 vCPUs (Intel Xeon).", "BoltzTraP2, band interpolation and search for valleys (10 atoms, 10 bands, 37 irreducible k-points): 2 s on 4 vCPUs (Intel Xeon).", "Together these used 29 vCPU-minutes."]}}